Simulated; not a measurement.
{"formula": "Cu3PSe4", "space_group": "Pmn2_1", "property": "self-trapping of a carrier as a small polaron", "of": {"carrier": "electron"}, "method": {"name": "r²SCAN supercell at one k-point, searched from several distortions in PBEsol, with the carrier's self-interaction avoided by taking its energy from an orbital of the distorted, neutral cell and its forces from a run with a twentieth of it, and corrected for the cell's size", "program": "VASP 6.6.1, with our DFT code for the permittivities, and pydefect 0.10.1 for the correction", "known_error": "In 34 cases in oxides and halides, of which only three were free holes, it agreed with measurement on whether a carrier traps itself."}, "notes": ["The remaining notes are on the crystal's structure and ground state.", "r²SCAN puts Cu's and Ag's filled d levels too high, so such a compound's gap is typically 0.6 to 1.1 eV too narrow, and can close."], "caution": "Some of these results are doubtful; see the notes after them.", "structure": {"cell": {"a": 7.675, "b": 6.668, "c": 6.377}, "sites": [["Cu", "2a", 0, 0.1539, 0], ["Cu", "4b", 0.2465, 0.3242, 0.4897], ["P", "2a", 0, 0.8275, 0.4989], ["Se", "2a", 0, 0.1453, 0.623], ["Se", "2a", 0, 0.8214, 0.1423], ["Se", "4b", 0.2427, 0.6639, 0.6168]], "relaxed_in": "r²SCAN", "starting_structure": "a measured one from the Crystallography Open Database"}, "values": {"trapping_energy_eV": null}, "ground_state": {"method": "r²SCAN", "program": "our DFT code", "energy_above_hull_meV_per_atom": 0, "magnetic_order": "none"}, "notes_on_the_results": {"notes": ["The supercell has 64 atoms, and its images lie 12.0 Å apart. In that cell, at one mean-value k-point, away from Γ, VASP relaxed four starting distortions with PBEsol. In r²SCAN, at that k-point, the undistorted cell's lowest empty orbital is 51% on Se, 30% on Cu and 19% on P, counting only what lies within spheres about the atoms, which would miss much of it if it is s-like. The electron's level is the energy of the lowest empty orbital of the distorted, neutral cell.", "Self-trapping energy: not settled, since from one starting structure its level reached the other band edge, which a semilocal gap puts too near, and the method can't follow it there.", "No starting structure that finished left the electron localised."]}, "run_times": {"this_property": ["Our DFT code, r²SCAN single point (16 atoms, 36 k-points): 10 s on 4 vCPUs (AMD EPYC).", "Our DFT code, r²SCAN DFPT permittivity and Born charges with their ground state (16 atoms, 36 k-points): 5.7 min on 16 vCPUs (AMD EPYC).", "Our DFT code, r²SCAN DFPT Γ-point phonons with their ground state (16 atoms, 36 k-points): 51 min on 16 vCPUs (AMD EPYC)."]}}